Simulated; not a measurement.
{"formula": "Sm5Ir3", "space_group": "P4/ncc", "property": "electric field gradients and quadrupole couplings", "method": {"name": "r²SCAN", "program": "our DFT code", "known_error": "These runs use's own PAW data, which differ from the ground state's."}, "notes": ["The gradients are for atoms at rest. Vzz is the tensor's principal value of largest size. A coupling is the size of eQVzz/h, for the isotope's tabulated quadrupole moment Q (Stone, IAEA, INDC(NDS)-0833, 2021). A site's number counts its element's sites in the structure's order.", "Spin–orbit coupling is left out, which can move the gradients at and beside Ir. In our tests it moved some heavy elements' by next to nothing, and Bi's in Bi₂Se₃ by over half.", "In our tests on five metals of lanthanides with 4f in the core, each relaxed in both codes, our DFT code's and VASP's gradients at atoms other than the lanthanide and Pt differed by up to a quarter, and small ones and their asymmetries by more.", "Any hyperfine field from the 4f moments of Sm is left out.", "The remaining notes are on the crystal's structure and ground state.", "Sm is calculated as trivalent, with its 4f electrons held in the core, so their moment and levels are left out. Its PAW file is pslibrary's, regenerated with an added f projector that was set by agreement with VASP.", "The ground state's values with spin–orbit coupling are our DFT code's without it, plus the changes that VASP finds in r²SCAN, since our DFT code can't add it with our PAW files that hold 4f electrons in the core."], "caution": "Some of these results are doubtful; see the notes after them.", "values": {"sites": {"Sm1": {"Vzz_1e21_V_per_m2": null}, "Sm2": {"Vzz_1e21_V_per_m2": null}, "Ir1": {"Vzz_1e21_V_per_m2": -18.5, "asymmetry": 0.0, "Vzz_axis": "along c (towards a neighbouring Ir)", "isotope": "191Ir", "quadrupole_coupling_size_MHz": 366, "highest_NQR_line_MHz": 183}, "Ir2": {"Vzz_1e21_V_per_m2": -18.1, "asymmetry": 0.57, "Vzz_axis": "at 72° to its shortest bond (to Sm)", "isotope": "191Ir", "quadrupole_coupling_size_MHz": 357, "highest_NQR_line_MHz": 188}}}, "structure": {"origin_choice": 2, "cell": {"a": 11.065, "c": 6.479}, "sites": [["Sm", "4b", 0.75, 0.25, 0], ["Sm", "16g", 0.0424, 0.16, 0.1132], ["Ir", "4c", 0.25, 0.25, 0.371], ["Ir", "8f", 0.0966, 0.9034, 0.25]], "relaxed_in": "r²SCAN", "starting_structure": "a calculated one from the Materials Project"}, "ground_state": {"method": "r²SCAN", "program": "our DFT code", "energy_above_hull_meV_per_atom": 0, "magnetic_order_without_4f_moments": "none"}, "notes_on_the_results": {"notes": ["In 10²¹ V/m², Vzz comes out as +6.95 (asymmetry 0.00) at Sm1 and +5.32 (asymmetry 0.85) at Sm2. That isn't given as a value, since the 4f electrons are frozen as a round shell, which leaves out their own gradient.", "By Löwdin's projections in our DFT code, Ir1's d orbitals hold 8.15 electrons, and dxy + dx²−y² − (dxz + dyz)/2 − dz² is +0.12, with z along the axis of Vzz; Ir2's d orbitals hold 8.18 electrons, and dxy + dx²−y² − (dxz + dyz)/2 − dz² is −0.03, with z along the axis of Vzz. These counts move charge from anions to cations, so they compare only between sites with like neighbours, and to about 0.03 electron. A positive imbalance makes Vzz more positive, but uneven p orbitals, which aren't counted, often outweigh it.", "The gradient at Ir1 and Ir2 is less sure than the known error says.", "Where the asymmetry is near 1, Vzz's sign and axis say little.", "The remaining notes are on the crystal's structure and ground state.", "Learned potentials relaxed some other structures of this formula and put them higher, and DFT didn't calculate them, so one may still be lower."]}, "run_times": {"this_property": ["Our DFT code, r²SCAN single point with electric field gradients (32 atoms, 128 k-points): 5.7 min on 4 vCPUs (Intel Xeon).", "Our DFT code, r²SCAN single point with electric field gradients on a coarser k-mesh as a check (32 atoms, 72 k-points): 2.5 min on 4 vCPUs (Intel Xeon).", "Our DFT code, r²SCAN single point (32 atoms, 128 k-points): 48 s on 16 vCPUs (AMD EPYC).", "Together these used 46 vCPU-minutes."]}}